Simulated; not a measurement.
{"formula": "SiS2", "space_group": "Ibam", "property": "band gap", "method": {"name": "HSE06, without phonons or spin–orbit coupling, but for the values that name the coupling", "program": "dft", "known_error": "In our tests on 150 semiconductors to which it gave 1 to 4 eV, HSE06 missed the measured gap by 0.3 eV on average, and was up to about 1 eV too narrow in ionic ones."}, "notes": ["HSE06's band edges were sought on its k-mesh, at points where the ground state's bands lie at or near their edges, and where its own levels pointed to a narrower gap. So a place that symmetry doesn't fix is usually taken from those bands, and is only rough.", "Coordinates of k are in the reciprocal axes of the conventional cell.", "The remaining notes are on the crystal's structure and ground state.", "The crystal lies 7 meV per atom above another structure of this formula, one from the Materials Project in space group P2_1/c, whose strongest bonds, judged by their lengths, form layers.", "A real form can lie above another if it is made at high pressure or temperature. DFT can also misrank two forms, as r²SCAN puts rutile above anatase, and hcp Co above bcc."], "caution": "The crystal's structure or ground state is in some doubt; see the notes after the results.", "structure": {"cell": {"a": 5.537, "b": 9.542, "c": 5.524}, "sites": [["Si", "4a", 0, 0, 0.25], ["S", "8j", 0.211, 0.1185, 0]], "relaxed_in": "r²SCAN+rVV10", "starting_structure": "a calculated one from the Alexandria database"}, "values": {"band_gap_eV": 3.84, "gap_type": "indirect", "valence_top_at": "near k = (0.55, 0, 0)", "conduction_bottom_at": "near k = (0, 1, 0.17)", "least_direct_gap_eV": 4.21, "least_direct_gap_at": "zone-boundary point k = (0, 1, 0)", "band_gap_with_spin_orbit_eV": 3.84}, "ground_state": {"method": "r²SCAN+rVV10", "program": "dft", "energy_above_hull_meV_per_atom": 7, "band_gap_eV": 3.09, "magnetic_order": "none"}, "notes_on_the_results": {"notes": ["Spin–orbit coupling doesn't change the gap in r²SCAN on this structure, and so is taken not to change HSE06's.", "The remaining notes are on the crystal's structure and ground state.", "The crystal's relaxation moved far from the starting structure."]}, "run_times": {"this_property": ["HSE06 single point with band energies (6 atoms, 32 k-points, bands at 2 k-points): 12 s on 16 vCPUs (AMD EPYC).", "r²SCAN single point, 2 runs (6 atoms): 3 s (72 k-points) and 5 s (245 k-points) on 4 vCPUs (Intel Xeon).", "r²SCAN single point with band energies, 2 runs (6 atoms, 72 k-points): 2 s (bands at 18 k-points) and 4 s (bands at 97 k-points) on 4 vCPUs (AMD EPYC).", "r²SCAN+SOC single point with band energies (6 atoms, 72 k-points, with a search for the band edges): 16 s on 16 vCPUs (AMD EPYC).", "Together these used 8.4 vCPU-minutes.", "Of these, the runs added for a study of the band edges with spin–orbit coupling used 5.2 vCPU-minutes."]}}